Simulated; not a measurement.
{"material": "amorphous Al₅₇Zn₁₉Na₁₄Si₁₀ oxide", "nominal_atomic_percent": {"Al": 24.62, "Na": 6.05, "O": 56.8, "Si": 4.32, "Zn": 8.21}, "how_its_cells_were_made": "The learned potential PET-MAD-S 1.6 cooled 6 melts of about 98 atoms (starting temperature 3400 to 3800 K) at 74 to 83 K/ps, with its pressure corrected to DFT's, to 45% of their starting temperature, and then to 300 K in a few ps. VASP, in r²SCAN+rVV10 without spin, then relaxed each glass's atoms and volume at 0 K. Springs kept the hot anions from pairing. So fast a quench leaves more disorder than a real glass has, and the composition may really crystallise or unmix.", "cell": "Number 2 of 6. One cell's values scatter about the glass's.", "atoms_in_the_cell": {"Al": 24, "Na": 6, "O": 55, "Si": 4, "Zn": 8}, "structure": {"method": "A learned potential's quench, last relaxed in r²SCAN+rVV10 by our DFT code.", "cubic_cell_side_angstrom": 10.534, "positions_angstrom": {"Al": [[8.24, 2.79, 9.71], [10.05, 2.83, 1.95], [1.76, 4.26, 3.51], [4.88, 4.45, 3.1], [7.49, 9.31, 5.9], [5.59, 9.86, 0.1], [0.91, 10.48, 2.01], [8.98, 6.51, 6.09], [10.04, 8.32, 0.98], [9.17, 2.5, 6.97], [10.18, 10.16, 6.91], [3.24, 0.95, 0.07], [0.2, 5.04, 8.39], [2.93, 5.94, 9.71], [9.53, 4.07, 4.43], [4.6, 9.01, 2.89], [6.05, 2.02, 1.25], [3.2, 3.54, 8.47], [5.48, 6.99, 1.02], [2.96, 6.63, 2.36], [5.26, 7.53, 8.56], [6.69, 3.7, 5.54], [2.65, 8.49, 0.13], [0.52, 5.5, 1.07]], "Na": [[0.5, 1.33, 9.57], [6.03, 1.57, 8.2], [3.81, 5.49, 5.75], [2.81, 10.26, 7.92], [0.16, 7.6, 3.94], [8.0, 5.97, 2.95]], "O": [[7.69, 0.12, 4.7], [2.32, 1.12, 5.49], [9.66, 5.75, 4.71], [0.6, 9.91, 8.31], [6.45, 6.28, 8.55], [1.77, 1.05, 0.95], [8.91, 3.79, 2.84], [10.09, 6.77, 1.78], [2.22, 6.02, 0.85], [1.96, 9.97, 3.38], [4.85, 0.85, 0.83], [0.47, 9.57, 5.42], [3.17, 3.39, 6.71], [9.37, 2.27, 0.41], [4.19, 4.61, 9.48], [3.64, 9.8, 10.05], [10.48, 3.52, 7.53], [10.23, 5.26, 10.08], [7.26, 0.06, 0.05], [5.29, 3.47, 1.78], [0.66, 3.5, 4.62], [5.75, 8.68, 1.51], [7.06, 1.41, 2.58], [4.62, 7.92, 4.29], [3.3, 8.28, 1.87], [3.13, 1.91, 9.13], [5.77, 9.44, 6.2], [6.09, 3.74, 7.26], [8.1, 4.44, 8.96], [0.89, 3.99, 1.94], [1.93, 4.83, 8.68], [2.01, 6.01, 3.63], [10.11, 6.49, 7.52], [3.41, 3.71, 3.79], [8.4, 3.11, 5.49], [8.34, 1.81, 8.29], [10.11, 1.24, 6.21], [4.38, 7.12, 10.12], [9.18, 8.08, 9.97], [8.52, 9.7, 7.29], [4.6, 6.0, 2.24], [6.88, 5.98, 0.75], [9.66, 9.62, 2.09], [5.11, 10.52, 3.61], [10.4, 1.33, 2.81], [7.7, 5.38, 6.47], [3.07, 9.28, 5.83], [5.97, 4.76, 4.4], [2.08, 7.49, 9.27], [6.01, 9.01, 9.1], [4.41, 7.4, 7.01], [8.29, 7.91, 5.35], [6.61, 2.72, 10.28], [5.85, 2.08, 4.99], [1.09, 9.04, 0.76]], "Si": [[1.95, 10.15, 4.97], [6.39, 0.88, 3.99], [4.52, 8.5, 5.8], [7.01, 4.96, 7.85]], "Zn": [[8.48, 0.44, 1.46], [1.34, 2.73, 6.25], [5.73, 4.45, 0.08], [0.32, 8.01, 8.64], [9.56, 0.77, 4.38], [3.85, 2.33, 5.17], [7.97, 9.47, 9.14], [8.44, 6.19, 10.15]]}}, "density": {"method": "The volume that VASP's r²SCAN+rVV10 gave after the learned potential's quench.", "known_error": "It was 4% from the measured density (root mean square) in 45 oxide glasses and dense films.", "g_per_cm3": 3.27}, "thermal_conductivity": {"method": "Calculated by the harmonic theory of Allen and Feldman, in r²SCAN+rVV10 without spin, by our plane-wave PAW DFT code. That relaxed the cell's atoms again at its volume, to 0.003 eV/Å, and found its force constants by perturbation theory, at 500 eV and Γ. They were interpolated to 4×4×4 wavevectors, with the long-ranged forces of the Born charges. A mode's diffusivity sums its couplings to the others by the heat flux, and we gave that sum's delta function a Gaussian's standard deviation of 1.3 meV, which is four spacings of the lower half of the modes. The modes have Bose–Einstein statistics, and the structure is frozen at every temperature. Anharmonicity, the long free paths of sound waves, any electrons' heat and a film's interfaces are left out.", "known_error": "It usually reads low, and it failed its check on films. For about 55 bulk oxide glasses at room temperature, it gave a median 0.8 of the measured value, and 0.65 to 1.1 for eight in ten. About a quarter of those were measured as diffusivities, which we multiplied by our own heat capacities. For 19 oxide and nitride films the median was 0.8 too, but that range was 0.5 to 1.6, and it predicted the changes between one laboratory's films no better than assuming none. In–Zn and In–Ga–Zn oxides read 0.45 to 0.75, and no oxide of Hf or Zr could be checked. Other temperatures are nearly unchecked, and the cold values can be much lower still, as Si₃N₄'s was at 100 K.", "at_300_k_w_per_m_k": 1.03, "along_x_y_and_z_at_300_k_w_per_m_k": [0.989, 1.07, 1.02], "by_temperature_w_per_m_k": {"100 K": 0.495, "150 K": 0.701, "200 K": 0.846, "250 K": 0.951, "300 K": 1.03, "400 K": 1.13, "500 K": 1.18, "600 K": 1.22}}, "dielectric_response": {"method": "Perturbation theory in r²SCAN+rVV10 by our DFT code, on a shifted 2×2×2 mesh, with the ions' part from the harmonic modes at Γ. One soft mode can dominate that part in a cell.", "known_error": "These weren't themselves checked against measurements. In 356 oxide cells both constants were a median 2% above those of a method in VASP, whose static constant erred by about 25% against measured oxides. That one was 1.6 to 1.8 times too high for five of nine films with much La or Zr, and only 0.4 to 0.6 of the four highest measured constants, those of Nb₂O₅, SrTa₂O₆, LaLuO₃ and a bismuth borate.", "electronic_dielectric_constant": 2.76, "static_dielectric_constant": 9.18, "mean_born_charges_e": {"Al": 2.62, "Na": 1.13, "O": -1.79, "Si": 3.14, "Zn": 2.05}}, "run_times": ["r²SCAN+rVV10 relaxation, perturbation theory with a field and Allen–Feldman sums in our DFT code (97 atoms): 353 s on 16 vCPUs (AMD EPYC)."]}